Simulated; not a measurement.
{"formula": "K3Ac2NpS6", "space_group": "C2/m", "property": "orbital make-up of the electronic states", "method": {"name": "r²SCAN+rVV10, with Löwdin's projections of the states", "program": "our DFT code", "known_error": "In our tests on 61 crystals, our DFT code and VASP agreed within 0.05 eV on a centre and 1 point on a share nine times in ten, but another choice of orbitals often changes a share by 10 to 60% of itself, and typically moves a centre by 0.1 eV, or by 0.3 for an early metal's d and 0.7 for a metal's p."}, "notes": ["Our DFT code projects the states on free atoms' orbitals, made orthogonal by Löwdin's method, and our own script averages over energy, so counts and shares are approximate.", "A shell's centre is the mean energy of the middle 80% of its filled states, over all its element's atoms, and its marks are the means around their 10% and 90% points. Its count includes its share of the bonds, so a formally empty shell has one too.", "Energies are from the valence-band top, and states are counted down to −12 eV, or −17 for K 3p, Ac 6d, Np 6d and S 3p. A shell may have gaps between its marks, so its centre is a mean and needn't be a level. Weight in a distant band can pull a mark far out, and the centre too.", "In reality the 5f states of Np are much changed by spin–orbit coupling and by correlation, which are left out, so their figures are only a rough guide.", "The shares of the highest filled and the lowest empty state are means over any states that are degenerate with them. Those within 0.3 eV can differ, since a flatter band nearby can outweigh that state.", "The rest of the states lies in shells that aren't named, such as most elements' outer s, or in no orbital, as between the atoms. Most metals' empty p shells aren't projected on, so their neighbours' counts and shares take in part of that weight.", "The d shells of Ac and Np are wide enough to take in part of the neighbours' states, so their weight in the filled states can be too high.", "The f shell of Ac is empty in the free atom, so its count is mixed in from other states, and its weight in the filled states depends much on the projection.", "The remaining notes are on the crystal's structure and ground state.", "A partly filled 5f shell has several states in r²SCAN, and a calculation can end in one that is up to 0.1 eV per atom above the lowest, with another gap and another ranking of the magnetic orders.", "The ground state's moments on neptunium are the spins alone, without the orbital moments that spin–orbit coupling brings. The real moments on neptunium, and their order, may be quite different, or they may vanish.", "r²SCAN puts the filled 5f levels of neptunium too high and the empty ones too low, so the real gap may be much wider than r²SCAN's.", "With spin–orbit coupling a gap in r²SCAN+rVV10 is usually too narrow, so it needn't be nearer the real one than the gap without.", "r²SCAN+rVV10 can choose the wrong magnetic order, or give one to a crystal that really has none."], "values": {"filled_shells": {"K 3p": {"electrons_per_atom": 6.0, "centre_eV": -14.01, "lower_mark_eV": -14.1, "upper_mark_eV": -13.9}, "Ac 6d": {"electrons_per_atom": 1.8, "centre_eV": null, "lower_mark_eV": null, "upper_mark_eV": -2.2}, "Ac 5f": {"electrons_per_atom": 0.5, "centre_eV": -3.02, "lower_mark_eV": -10.1, "upper_mark_eV": -1.7}, "Np 6d": {"electrons_per_atom": 1.8, "centre_eV": null, "lower_mark_eV": null, "upper_mark_eV": -2.4}, "Np 5f": {"electrons_per_atom": 4.2, "centre_eV": -0.24, "lower_mark_eV": -1.8, "upper_mark_eV": 0.0}, "S 3p": {"electrons_per_atom": 4.8, "centre_eV": -2.57, "lower_mark_eV": -3.5, "upper_mark_eV": -1.9}}, "shares_within_0.3_eV_of_the_valence_band_top_percent": {"Np 5f": 89, "S 3p": 7, "Ac 6d": 2, "Ac 5f": 1, "the rest": 1}, "shares_within_0.3_eV_of_the_conduction_band_bottom_percent": {"Ac 6d": 48, "Np 6d": 21, "S 3p": 8, "Np 5f": 5, "Ac 5f": 1, "the rest": 16}, "shares_of_the_highest_filled_state_percent": {"Np 5f": 82, "S 3p": 13, "Ac 6d": 2, "Ac 5f": 2, "the rest": 1}, "shares_of_the_lowest_empty_state_percent": {"Ac 6d": 51, "Np 6d": 24, "S 3p": 7, "the rest": 17}}, "structure": {"cell": {"a": 7.495, "b": 12.983, "c": 7.69, "beta": 108.99}, "sites": [["K", "2a", 0, 0, 0], ["K", "4g", 0, 0.333, 0], ["Ac", "4h", 0, 0.1666, 0.5], ["Np", "2d", 0, 0.5, 0.5], ["S", "4i", 0.2512, 0, 0.7138], ["S", "8j", 0.2318, 0.3398, 0.7149]], "relaxed_in": "r²SCAN+rVV10", "starting_structure": "a calculated one from the Alexandria database"}, "ground_state": {"method": "r²SCAN+rVV10", "program": "our DFT code", "energy_above_hull_meV_per_atom": 6, "magnetic_order": "antiferromagnetic"}, "notes_on_the_results": {"notes": ["Part of Ac 6d lies far down, among the s bands, which pull its lower mark down to −12.4 eV, and can pull its centre too, which comes out at −4.38 eV, so neither is given as a value.", "Part of Np 6d lies far down, among the s bands, which pull its lower mark down to −12.5 eV, and can pull its centre too, which comes out at −4.34 eV, so neither is given as a value.", "The highest energy at which K 3p holds most of the states is −13.91 eV, and the next band begins 1.10 eV above that.", "The remaining notes are on the crystal's structure and ground state.", "The spins lie 7.5 Å or more apart and hardly couple, so they would be paramagnetic at all but the lowest temperatures."]}, "run_times": {"this_property": ["Our DFT code, r²SCAN+rVV10 single point with density of states (24 atoms, 36 k-points, 280-point k-mesh for the density of states, spin-polarised): 20 min on 16 vCPUs (Intel Xeon)."]}}